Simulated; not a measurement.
{"formula": "Bi2ZnFeO6", "space_group": "P4mm", "property": "band gap", "method": {"name": "HSE06, without phonons or spin–orbit coupling", "program": "dft", "known_error": "In our tests on 44 magnetic insulators of 3d metals, HSE06 missed the measured gap, mostly an edge of absorption, by 0.7 eV on average, and was usually too wide."}, "notes": ["Whether the gap is direct is judged in the zone of the magnetic cell, which is twice as large as the crystal's primitive cell and folds its bands.", "Spin–orbit coupling, which is left out, may narrow or close this gap.", "In our tests on 266 insulators with bismuth, it took 0.45 eV off the gap in the median, and up to 1.7.", "HSE06 can hold up moments and open a false gap in a compound that is really a metal, as many with one d electron or a mixed valence are.", "HSE06 with spin–orbit coupling isn't set up here for magnets.", "The remaining notes are on the crystal's structure and ground state.", "r²SCAN+U can choose the wrong magnetic order, or give one to a crystal that really has none."], "caution": "The crystal's structure or ground state is in some doubt; see the notes after the results.", "structure": {"cell": {"a": 5.205, "c": 4.771}, "sites": [["Bi", "2c", 0.5, 0, 0], ["Zn", "1a", 0, 0, 0.4616], ["Fe", "1b", 0.5, 0.5, 0.4149], ["O", "1a", 0, 0, 0.858], ["O", "1b", 0.5, 0.5, 0.8047], ["O", "4d", 0.2561, 0.2561, 0.2935]], "relaxed_in": "r²SCAN+U (U = 2.5 eV on Fe)", "starting_structure": "a calculated one from the Alexandria database"}, "values": {"band_gap_eV": 0.18, "gap_type": "direct", "least_direct_gap_eV": 0.18, "band_gap_with_spin_orbit_eV": null, "sizes_of_the_largest_moments_within_atomic_spheres_μB": {"Fe": 3.29, "O": 0.29}}, "ground_state": {"method": "r²SCAN+U", "program": "dft", "energy_above_hull_meV_per_atom": 101, "band_gap_eV": 0.0, "band_gap_with_spin_orbit_eV": 0.0, "magnetic_order": "antiferromagnetic"}, "notes_on_the_results": {"notes": ["The remaining notes are on the crystal's structure and ground state.", "The Fe ions lie on a symmetry axis and, by a rough count from the net moment, may have their d level partly filled, and no run started from a Jahn–Teller distortion that alternates from ion to ion. So r²SCAN+U could have missed a gap that needs such a distortion, or an order of the orbitals or charges.", "The crystal comes out as a metal with its U, which suits insulators: a U favours moments, and an order of charges or orbitals that would open a gap can be missed."]}, "run_times": {"this_property": ["HSE06 single point with band energies, 4 runs (20 atoms, 75 k-points, spin-polarised): from 1.7 min (bands at 10 k-points) to 3.0 min (bands at 6 k-points) on 16 vCPUs, summing to 9.5 min.", "HSE06 single point with band energies (20 atoms, 75 k-points, bands at 10 k-points, spin-polarised): 56 s on 32 vCPUs (AMD EPYC).", "PBEsol+U single point, 2 runs (20 atoms, 8 k-points, spin-polarised): 9 to 32 s each on 4 vCPUs.", "PBEsol+U search for the lowest filling of the orbitals (20 atoms, 8 k-points, spin-polarised, light settings): 7 s on 4 vCPUs (AMD EPYC).", "Together these used 3.1 vCPU-hours."]}}